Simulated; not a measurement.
{"step": "SiBr2I2* → SiBrI2* + Br*", "face": "tetragonal MoSi₂(112)", "about": "Part of a network of reactions for the thermal atomic layer deposition of MoSi2 on itself. The slab was cut from the crystal at rev-vdW-DF2's lattice (a = 3.215, c = 7.867 Å), and is 8.3 Å thick, with its lowest 57% of atoms held and Si outermost. In rev-vdW-DF2 it had the lowest surface energy of 19 endings of 9 low-index faces that aren't polar, each in its smallest cell, at chemical potentials midway between those of the film's equilibria with its two neighbouring solids. In rev-vdW-DF2's tests of this slab with Cl, CO and an adatom, a finer k-mesh than the energies' moved an energy of adsorption by up to 0.02 eV (1.8%), a wider cell (where the site was the same) by 0.03 eV (2.3%), and more held layers by 0.09 eV (7.4%), where the percentages are of those energies' mean size. Its outer atoms shift off their symmetric places, in patterns that lie within 0.02 eV a cell of one another. The film is taken to be this form of the crystal, though it may grow in another, or be amorphous.", "method": "Plane-wave PAW DFT in our DFT code. rev-vdW-DF2 made the structures and vibrations, from starts that learned potentials proposed, and r²SCAN+rVV10, optB88-vdW and RPBE are single points on those structures. optB88-vdW is close kin to rev-vdW-DF2, so their agreement shows little, and RPBE has no dispersion, so it binds large fragments too weakly. A star marks what is adsorbed. Each fragment is alone in its cell on a clean face, where a film that grows is crowded and rough. Energies are electronic, with no zero-point energy unless they say so. The slab is Mo24Si60, with its lowest 48 atoms held, in a cell of 1.24 nm² by 27.5 Å, with a dipole correction. Its k-mesh is 2×2 shifted for structures and 3×3 for energies, which are extrapolated from a Gaussian smearing of 0.2 eV. Each energy had a search for lower electronic states. rev-vdW-DF2's also tested for a magnet, and the other methods have spin only where it found one. Wavenumbers are with the slab held still, so by the reduced mass the stretch of a bond to one of its atoms is too low, by up to about half where that atom is much the lighter. Reactants and products are each at their lowest found, and apart, from runs that aren't among those timed here. For a metal complex that any cycle doses, a whole silane, H2, O2, O3 and N2O, that is only among the forms in which it lands from the gas. Free molecules and solids were relaxed in rev-vdW-DF2 too, in cells and meshes of their own, and each method has one cutoff for them and the slab. Atoms count as bonded within 1.22 times the sum of their covalent radii plus 0.1 Å, and hollows of different stacking aren't told apart.", "search": "The learned potential PET-MAD began 36 scans and 80 guesses with the bonds half made, and refined the lowest, which it also tried at 24 other places. Another learned potential climbed from 32 copies of the lowest tops. A second search began from a low pose of SiBr2I2* that DFT had relaxed, and DFT also tried pulling that apart. DFT tried 4 of the lowest paths, and a lower one may exist. Moves between sites and conformers are taken to be faster than the step. One calculator jumped between all these structures, which is the likely cause of any warning on its trajectory's energy.", "known_errors": ["Against 15 barriers of small molecules on Ru, Rh, Ir and NiAl, derived from measurements (three are those of functionals that match molecular beams, one of them RPBE), the mean absolute error was 0.41 eV (46% of the mean size) in rev-vdW-DF2, 0.50 (55%) in r²SCAN+rVV10, 0.35 (39%) in optB88-vdW and 0.16 (18%) in RPBE. On average rev-vdW-DF2 put the 7 from the gas 0.56 eV (77%) too low, the 5 splittings on the surface 0.29 eV (31%) too low and the 3 recombinations 0.28 eV (22%) too high. In rev-vdW-DF2, 29 differences between them of over 0.2 eV (0.87 on average) were 58% off, and 86% had the right sign. So rev-vdW-DF2 missed our pass mark (0.2 eV and 25%, with differences under 50% off and 85% right in sign). RPBE met it. Trends between faces are barely tested. No measured case had a halogen, a precursor or a large ligand, or was on Mo or a silicide.", "A random 162 steps were searched again on PET-MAD alone, about three times as hard and from another seed. In rev-vdW-DF2 its top was over 0.1 eV lower (about 14% of a typical barrier) in 24, and that much higher in 11. Only 10 of the lower ones were converged saddles that lead to the products, and those were at most 0.5 eV lower.", "As a test of the program alone, VASP made r²SCAN+rVV10 single points on the same structures for 1099 steps of smaller fragments without spin. Its barriers differed from our DFT code's by a mean 0.004 eV (0.6% of their mean size), and by at most 0.03."], "outcome": "The top is a saddle that was converged on DFT's forces, with a negative curvature along its mode. DFT relaxations from its two sides gave the structures before and after it. Those could stop at 0.05 eV/Å, so either may be a shelf and no true minimum. The saddle's mode hardly changes the reacting Si–Br distance, so it's mainly another motion, such as a turn, a slide or an approach to the slab.", "top_above_the_reactants_eV": {"r²SCAN+rVV10": 1.42, "optB88-vdW": 1.35, "RPBE": 1.12}, "top_above_the_free_molecule_eV": {"rev-vdW-DF2": -0.49, "r²SCAN+rVV10": -0.32, "optB88-vdW": -0.6, "RPBE": 0.52, "range": "1.12 eV, 232% of their mean size (0.28 eV without RPBE)", "signs": "differ, but only by RPBE's"}, "reaction_energy_eV": {"r²SCAN+rVV10": -0.73, "optB88-vdW": -0.51, "RPBE": -0.7, "signs": "agree"}, "rates": {"about": "By transition-state theory, at kT/h over the highest in free energy of the top and the two sides, with no tunnelling, diffusion or count of equivalent paths. Where two fragments meet, a constant is per site, and is to be multiplied by both coverages. The adsorbate's atoms vibrate harmonically on a rigid slab, with imaginary modes and those under 50 cm⁻¹ raised to that, which understates the entropy of what is loosely bound.", "°C": [200, 300, 400], "forward": {"rev-vdW-DF2_zero_point_change_to_the_top_eV": 0.01, "rev-vdW-DF2_prefactor_over_the_top_at_300_°C_per_s": "2.2e+12", "log10_rate_constant_per_s": {"rev-vdW-DF2": [-2.2, 0.3, 2.1], "r²SCAN+rVV10": [-2.8, -0.2, 1.7], "optB88-vdW": [-2.1, 0.4, 2.2], "RPBE": [0.4, 2.5, 3.9], "range": [3.2, 2.7, 2.2], "range_without_RPBE": [0.7, 0.6, 0.5]}}, "backward": {"rev-vdW-DF2_zero_point_change_to_the_top_eV": -0.02, "rev-vdW-DF2_prefactor_over_the_top_at_300_°C_per_s": "6.1e+12", "log10_rate_constant_per_s": {"rev-vdW-DF2": [-6.6, -3.2, -0.8], "r²SCAN+rVV10": [-9.8, -5.9, -3.1], "optB88-vdW": [-6.9, -3.4, -1.0], "RPBE": [-6.3, -3.0, -0.6], "range": [3.5, 2.9, 2.5], "range_without_RPBE": [3.2, 2.7, 2.3]}}, "from_the_gas": {"about": "Of an ideal gas that is trapped at every collision, and then either leaves or takes this step, on 15 sites a nm².", "collisions_per_site_and_s_at_10_Pa": [3800.0, 3500.0, 3200.0], "log10_chance_per_collision": {"rev-vdW-DF2": [-0.2, -0.6, -1.0], "r²SCAN+rVV10": [-1.5, -1.9, -2.2], "optB88-vdW": [0.0, -0.1, -0.4], "RPBE": [-10.5, -9.3, -8.5], "range": [10.5, 9.2, 8.1], "range_without_RPBE": [1.5, 1.8, 1.8]}}}, "in_rev-vdW-DF2": {"apart": {"SiBr2I2*": "Br to 1 Si; I to 1 Si (×2)", "Br*": "Br to 1 Si", "SiBrI2*": "Si to 1 Si"}, "along_the_path": {"before": {"eV_against_the_top_on_the_structures_mesh": -0.16, "parting_Si2–Br3_Å": 2.23, "bonded": "no bond to the slab"}, "top": {"eV_against_the_top_on_the_structures_mesh": 0.0, "parting_Si2–Br3_Å": 2.28, "bonded": "Br to 1 Si; I to 1 Si"}, "after": {"eV_against_the_top_on_the_structures_mesh": -1.37, "parting_Si2–Br3_Å": 4.17, "bonded": "Br to 1 Si (×2); Si to 1 Si"}}, "at_the_top": {"bonds_to_the_slab_Å": {"Br1–Si(s)": [2.67], "I4–Si(s)": [2.85]}, "own_bonds_Å": {"Br1–Si2": 2.45, "Si2–Br3": 2.28, "Si2–I4": 2.64, "Si2–I5": 2.51}, "bader_charge_e": -0.36, "bader_charges_e": {"Br1": -0.47, "Si2": 1.33, "Br3": -0.6, "I4": -0.29, "I5": -0.34}, "work_function_eV": {"clean": 4.58, "with_it": 4.75}, "largest_move_of_a_slab_atom_Å": 0.1, "wavenumbers_cm-1": "67i 13 15 18 28 32 43 61 70 74 86 105 271 328 373", "structure_Å": "Br1 0.00 0.00 2.64; Si2 -2.03 -0.87 3.68; Br3 -3.74 0.25 2.67; I4 -2.37 -3.34 2.82; I5 -2.31 -0.93 6.18; Si(s) 0.58 0.31 0.05; Si(s) -2.53 -2.93 0.01"}}, "notes": ["SiBr2I2* is taken as it lands from the gas, with no full bond from its Si to the slab. A form with one may be much lower, and may be the one in which it lands on another face."], "run_times": ["a search for a fragment's poses with the learned potential PET-MAD (89 atoms): 638 s on 16 vCPUs (AMD EPYC).", "a search for a step's saddles with the learned potential PET-MAD, 2 runs (89 atoms): 952 to 2,543 s each on 16 vCPUs (AMD EPYC).", "rev-vdW-DF2 search for a saddle and its ends in our DFT code, with the learned potential PET-MAD choosing the steps, 3 runs (89 atoms): 808 to 2,280 s each on 16 vCPUs (AMD EPYC).", "rev-vdW-DF2 relaxation of a slab in our DFT code (84 atoms): 23 s on 16 vCPUs (AMD EPYC).", "rev-vdW-DF2 single point on a slab in our DFT code, with a search for lower electronic states, 3 runs (84 to 89 atoms): 18 to 758 s each on 16 vCPUs (AMD EPYC, Intel Xeon).", "r²SCAN+rVV10 single point on a slab in our DFT code, with a search for lower electronic states, 2 runs (84 to 89 atoms): 123 to 141 s each on 16 vCPUs (AMD EPYC).", "optB88-vdW single point on a slab in our DFT code, with a search for lower electronic states, 2 runs (84 to 89 atoms): 34 to 38 s each on 16 vCPUs (AMD EPYC).", "RPBE single point on a slab in our DFT code, with a search for lower electronic states, 2 runs (84 to 89 atoms): 23 to 71 s each on 16 vCPUs (AMD EPYC, Intel Xeon).", "searches for saddles and their ends with a learned potential, and not DFT (89 atoms): 21 s on one shared H100.", "rev-vdW-DF2 force constants of an adsorbate by finite differences in our DFT code (89 atoms): 667 s on 16 vCPUs (Intel Xeon)."]}